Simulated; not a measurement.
{"material": "amorphous Ti₅₆Ta₄₄ oxide", "family": "optical oxide films and glasses", "design": {"base": "Ta", "second": "Ti", "second_percent": 56, "third": null, "third_percent": 0, "fourth": null, "fourth_percent": 0}, "nominal_atomic_percent": {"O": 68.94, "Ta": 13.66, "Ti": 17.39}, "method": "One cell of this glass, which learned potentials quenched from the melt and DFT then relaxed. One cell's values scatter about the glass's. Springs kept the hot anions from pairing. So fast a quench leaves more disorder than a real glass has, and the composition may really crystallise or unmix. VASP then calculated the cells in r²SCAN+rVV10 at one k-point, without spin. A cell counts as relaxed if no force is over 0.15 eV/Å. A learned potential proposes how the ions follow a strain or a field, and directions in which it slides are pinned. That can leave one cell's modulus a fifth too high. The moduli are Voigt's averages, an upper bound. Neighbours are counted within 1.32 times the cation's usual distance to its three nearest anions, and their means are over the cations. The mean bond length averages each kind of bond's median. The formation energy is from the elements' crystals and molecules, whose runs had their own cutoff and k-meshes, with no correction. The electrons' responses are plain r²SCAN's. The spectrum is of independent electrons on a finer mesh, with the empty bands raised by HSE06's shift. Tauc's line is fitted where α is 30,000 to 200,000 per cm, and no gap is given where it ends well below the cells' lowest transitions. The index is at 633 nm, from ε∞ in a finite field, with that spectrum's dispersion.", "check_against_measurements": {"summary": "Against measurements on dense films and bulk glasses of oxides and oxynitrides, this method's mean error, and its root-mean-square error in a change, were: density 1% low and 5% (45 cases); Young's modulus 18% low and 21% (29 cases); index 1% high and 3% (34 cases); dielectric constant κ 3% low and 37% (76 cases); Tauc gap 13% low and 23% (31 cases, and 1 with no value). Over amorphous materials of all sorts, they were 1% high and 2% for 50 bond lengths, and 1% high and 13% for 53 coordination numbers. No formation energy or thermal conductivity was compared.", "properties": {"density": {"bar": "met", "least_change_taken_as_resolved": "12%"}, "Young's modulus": {"bar": "missed, with an error in a change of 21% (23% among films), against a bar of 11% and 64% for predicting no change", "least_change_taken_as_resolved": "26%"}, "refractive index": {"bar": "missed, with an error in a change of 4.1% among films, against a bar of 3.5% and 19% for predicting no change", "least_change_taken_as_resolved": "7%"}, "dielectric constant κ": {"bar": "missed, with an error in a change of 37% (45% among films), against a bar of 15% and 90% for predicting no change", "least_change_taken_as_resolved": "57%"}, "Tauc gap": {"bar": "missed, with an error in a change of 23%, against a bar of 9% and 39% for predicting no change", "least_change_taken_as_resolved": "26%"}, "mean bond length": {"bar": "missed, with an error in a change of 2.7% among films, against a bar of 2% and 22% for predicting no change", "least_change_taken_as_resolved": "4%"}, "mean coordination number": {"bar": "missed, with an error in a change of 13% (15% among films), against a bar of 10% and 69% for predicting no change", "least_change_taken_as_resolved": "17%"}}}, "atoms_in_the_cell": {"O": 71, "Ta": 14, "Ti": 18}, "density_g_per_cm3": 5.856, "youngs_modulus_gpa": 104.196, "mean_coordination": 5.719, "mean_bond_length_angstrom": 1.948, "formation_energy_ev_per_atom": -3.165, "static_dielectric_constant": 26.4, "refractive_index": 2.284, "tauc_gap_ev": 4.245, "bulk_modulus_gpa": 73.133, "shear_modulus_gpa": 41.264, "electronic_dielectric_constant": 4.942, "hse06_gap_between_levels_at_gamma_ev": 4.214, "failures": [], "structure_from_the_learned_potential": {"cubic_cell_side_angstrom": 10.929, "positions_angstrom": {"O": [[0.213, 0.715, 5.497], [8.866, 2.718, 7.417], [7.095, 4.107, 3.904], [3.375, 5.174, 6.017], [7.096, 10.113, 1.999], [4.269, 6.429, 10.557], [3.915, 1.086, 9.638], [8.232, 7.707, 2.952], [8.421, 2.982, 1.834], [6.041, 5.936, 6.999], [0.162, 1.204, 8.322], [5.487, 5.913, 4.553], [7.49, 9.501, 7.625], [6.474, 0.923, 6.13], [9.696, 0.233, 2.419], [2.387, 2.394, 4.572], [10.284, 6.554, 9.4], [10.672, 7.45, 4.099], [9.286, 8.093, 6.593], [5.801, 2.972, 0.859], [1.708, 0.741, 0.126], [6.472, 3.407, 6.24], [5.737, 2.446, 8.689], [8.532, 5.596, 7.659], [4.065, 5.814, 2.104], [9.652, 5.194, 2.946], [10.632, 2.789, 3.916], [8.664, 8.39, 10.923], [10.309, 4.002, 8.863], [2.067, 10.6, 3.619], [0.26, 9.641, 0.626], [8.352, 9.821, 4.579], [8.105, 0.739, 8.574], [8.185, 1.857, 4.317], [0.781, 1.652, 2.044], [4.872, 3.222, 3.528], [10.057, 8.999, 9.014], [4.311, 4.6, 8.522], [6.608, 10.012, 10.283], [1.893, 7.258, 2.406], [2.47, 9.669, 9.321], [4.814, 10.303, 4.837], [3.154, 2.62, 1.602], [2.881, 2.35, 7.264], [10.734, 2.316, 10.828], [3.244, 8.096, 5.488], [4.165, 8.526, 2.645], [1.341, 5.056, 4.208], [4.553, 0.246, 1.212], [1.259, 8.103, 7.498], [6.145, 1.118, 3.213], [6.289, 7.792, 0.936], [6.795, 5.4, 1.747], [6.732, 5.038, 9.795], [2.395, 3.373, 10.005], [8.72, 5.449, 0.302], [10.313, 7.072, 1.348], [0.156, 5.86, 6.769], [8.952, 4.345, 5.388], [5.994, 8.208, 6.036], [8.279, 3.182, 9.979], [7.9, 6.718, 5.272], [4.68, 10.002, 7.629], [3.952, 8.994, 0.261], [6.81, 7.458, 8.86], [9.339, 0.3, 10.475], [0.697, 3.243, 6.461], [1.04, 4.622, 1.48], [4.047, 7.339, 7.836], [1.726, 7.404, 10.831], [2.262, 10.581, 6.721]], "Ta": [[5.36, 6.089, 9.102], [7.088, 2.03, 7.545], [8.048, 0.176, 3.275], [10.088, 4.285, 6.909], [0.44, 6.089, 2.83], [3.329, 7.347, 1.075], [10.849, 7.972, 10.718], [7.981, 7.04, 1.268], [3.437, 9.384, 4.102], [2.895, 9.05, 7.678], [8.305, 9.836, 9.426], [3.777, 2.811, 8.8], [1.521, 2.997, 0.716], [1.005, 1.348, 3.914]], "Ti": [[4.822, 1.96, 1.947], [6.376, 2.432, 4.521], [10.581, 7.402, 7.694], [3.186, 10.794, 10.68], [5.758, 9.575, 0.881], [7.408, 7.551, 7.142], [7.114, 5.116, 5.549], [8.84, 5.052, 9.435], [7.434, 3.851, 0.639], [9.058, 8.019, 4.594], [5.388, 5.004, 2.952], [2.091, 4.047, 5.439], [9.091, 3.581, 3.517], [9.668, 1.987, 9.308], [5.941, 9.995, 6.461], [10.754, 0.448, 0.801], [1.266, 1.196, 6.95], [4.443, 6.652, 6.088]]}}, "structure_relaxed_by_dft": {"cubic_cell_side_angstrom": 10.871, "positions_angstrom": {"O": [[0.018, 0.62, 5.53], [8.763, 2.811, 7.434], [6.992, 4.001, 3.855], [3.365, 4.984, 5.975], [7.202, 10.177, 1.913], [4.278, 6.403, 10.488], [3.828, 0.996, 9.408], [8.243, 7.729, 2.954], [8.445, 2.922, 1.873], [6.043, 5.906, 6.958], [0.23, 1.29, 8.24], [5.412, 5.813, 4.486], [7.385, 9.498, 7.539], [6.274, 0.918, 6.101], [9.857, 0.285, 2.631], [2.192, 1.997, 4.565], [10.345, 6.513, 9.429], [10.688, 7.459, 4.123], [9.224, 8.13, 6.55], [5.764, 3.195, 1.198], [1.731, 0.761, 0.162], [6.42, 3.407, 6.244], [5.744, 2.382, 8.732], [8.624, 5.753, 7.711], [4.071, 5.771, 2.07], [9.747, 5.173, 3.027], [10.493, 2.71, 3.986], [8.674, 8.348, 10.844], [10.325, 4.0, 8.78], [1.787, 10.298, 3.504], [0.249, 9.669, 0.648], [8.23, 9.795, 4.581], [8.169, 0.745, 8.446], [8.089, 1.843, 4.398], [0.807, 1.824, 2.029], [4.694, 3.152, 3.687], [10.009, 8.955, 8.952], [4.381, 4.537, 8.456], [6.61, 10.024, 10.213], [2.083, 7.438, 2.67], [2.329, 9.554, 9.31], [4.428, 10.087, 4.777], [3.157, 2.713, 1.587], [2.939, 2.341, 7.063], [10.729, 2.372, 10.743], [3.122, 7.828, 5.393], [4.308, 8.576, 2.511], [1.472, 4.913, 4.07], [4.561, 0.334, 1.122], [1.205, 7.948, 7.493], [6.08, 1.073, 3.247], [6.313, 7.795, 0.915], [6.848, 5.436, 1.802], [6.789, 5.073, 9.793], [2.402, 3.33, 9.876], [8.787, 5.396, 0.376], [10.313, 7.106, 1.409], [0.111, 5.865, 6.6], [8.826, 4.356, 5.395], [5.891, 8.142, 5.952], [8.293, 3.178, 10.005], [7.86, 6.702, 5.243], [4.565, 9.881, 7.564], [4.023, 8.976, 0.15], [6.747, 7.483, 8.797], [9.328, 0.355, 10.409], [0.741, 3.258, 6.344], [1.124, 4.798, 1.383], [3.982, 7.236, 7.789], [1.761, 7.408, 0.077], [2.144, 10.441, 6.69]], "Ta": [[5.385, 6.063, 9.038], [7.023, 2.003, 7.496], [8.054, 0.225, 3.296], [10.077, 4.265, 6.835], [0.529, 6.115, 2.853], [3.408, 7.361, 1.07], [10.812, 8.007, 10.684], [8.012, 7.031, 1.284], [3.145, 9.031, 3.904], [2.804, 8.93, 7.674], [8.258, 9.811, 9.293], [3.757, 2.771, 8.662], [1.532, 3.11, 0.69], [0.715, 1.075, 3.828]], "Ti": [[4.745, 1.96, 2.025], [6.238, 2.369, 4.573], [10.437, 7.289, 7.671], [3.179, 10.727, 10.574], [5.791, 9.569, 0.882], [7.335, 7.588, 7.066], [6.992, 5.119, 5.457], [8.882, 5.048, 9.427], [7.481, 3.865, 0.697], [9.051, 8.005, 4.606], [5.363, 4.859, 2.851], [2.192, 3.792, 5.258], [9.03, 3.575, 3.572], [9.659, 1.992, 9.207], [5.664, 9.93, 6.238], [10.754, 0.561, 0.792], [1.263, 1.163, 6.787], [4.334, 6.514, 6.043]]}}, "run_times": ["melt and quench on the learned potential PET-MAD-S 1.6 (with VASP's single points, to correct its pressure), 6 runs (100 to 103 atoms): 5,602 to 8,747 s each on 4 vCPUs (AMD EPYC).", "r²SCAN+rVV10 relaxation in VASP, 6 runs (100 to 103 atoms): 804 to 8,308 s each on 16 vCPUs (AMD EPYC, Intel Xeon).", "r²SCAN response to a field in VASP, 4 runs (100 to 103 atoms): 965 to 2,512 s each on 16 vCPUs (AMD EPYC, Intel Xeon).", "r²SCAN+rVV10 force constants in VASP, 4 runs (100 to 103 atoms): 525 to 938 s each on 16 vCPUs (AMD EPYC, Intel Xeon).", "r²SCAN+rVV10 elastic constants in VASP, 5 runs (100 to 103 atoms): 975 to 1,702 s each on 16 vCPUs (AMD EPYC).", "HSE06 levels in VASP, 4 runs (100 to 103 atoms): 255 to 347 s each on 16 vCPUs (AMD EPYC).", "r²SCAN optical spectrum in VASP, 4 runs (100 to 103 atoms): 924 to 1,080 s each on 16 vCPUs (AMD EPYC).", "r²SCAN+rVV10 elastic constants in VASP, with no result: 1,097 s on 16 vCPUs (AMD EPYC)."]}